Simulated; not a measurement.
{"material": "amorphous Al₀.₉Nd₀.₁O₁.₀₉N₀.₂₇ on SiGe", "family": "amorphous insulators on silicon, germanium and other cubic channels", "design": {"channel": "SiGe", "host": "Al", "guest": "Nd", "share": 0.1, "nitrogen": 0.2}, "what": "one cell of amorphous Al₀.₉Nd₀.₁O₁.₀₉N₀.₂₇", "formula": "Al47Nd5N14O57", "method": "Quenched from the melt with the learned potential PET-MAD, which also gave the vibrations, and relaxed with its cell in r²SCAN (our DFT code). The gap with vibrations is from one snapshot, so its difference from the gap at rest is noisy. A gap is at Γ. It passes over one filled level for every 20 anions, and up to as many empty ones that are spread over fewer than ten atoms. Our DFT code is version 0.2.0, and VASP is version 6.6.1, in our patched build r10. PET-MAD gives forces in two ways, as the gradient of its energy and by a quicker direct prediction, which needn't agree with it. This cell was quenched with the gradient, and the glasses in the method's own check against measurements with the direct forces. The optical permittivity is from r²SCAN in VASP.", "check_against_measurements": {"summary": "This method failed its check, against internal photoemission from one group on 12 channels and photoemission from seven groups on silicon. Between channels, a change in the insulator's conduction edge over the channel's valence edge was 0.68 eV off (root mean square), where 0.5 was allowed and predicting no change gives 0.70. A change of insulator was 0.69 eV off for electrons, against 0.64, and 0.87 for holes, against 0.92. Without silica, both were about twice as far off as predicting no change. Against internal photoemission, the conduction edges of insulators other than silica lay 0.5 eV too low on silicon, on average, and 0.5 eV too high on germanium. Barriers for holes were 0.7 eV too high on average, and Al₂O₃'s and HfO₂'s on silicon 0.9 to 2.3 eV too high. Nine of the alloy channels weren't compared, SiGe among them. The channel's gap, which the barrier for electrons subtracts, is unchecked, as are the density, the permittivity and the bonds.", "properties": {}}, "known_limit": "Where our DFT code holds a lanthanide's 4f shell in the core, it uses pslibrary's PAW files with an added f projector. That projector was set by agreement with VASP, so a repeat in VASP isn't wholly independent.", "caveats": ["The learned potential treated Nd as La. DFT has Nd with its 4f shell in the core, so the edges leave out any 4f levels.", "By our own rule, a cell is partly crystallised if its cations' strongest Bragg peak is over half a perfect crystal's. Glassy ones have 0.15 to 0.4 of it, and some lie between.", "The hybrid's gaps of these glasses can miss those of real films by about 2 eV either way. Silica's is 9.9 eV against a measured 8.9 (Afanas'ev and Stesmans, 2000)."], "quench_ps": 13.8, "partly_crystallised": false, "density_g_cm3": 3.506, "optical_permittivity_zz": 3.149, "gap_ev": {"r2scan": 3.87, "hse06": 4.81, "dielectric_dependent_pbe0": 6.149, "dielectric_dependent_pbe0_with_vibrations": 6.064}, "cations": {"Al": {"anions_around": 4.277, "median_bond_angstrom": 1.824}, "Nd": {"anions_around": 7.6, "median_bond_angstrom": 2.525}}, "largest_force_left_ev_angstrom": 0.016, "structure_from_learned_potential": {"lattice_angstrom": [[11.412, 0.0, 0.0], [0.0, 11.412, 0.0], [0.0, 0.0, 11.412]], "sites_fractional": [["O", 0.6899, 0.9505, 0.4042], ["Nd", 0.4358, 0.2689, 0.1968], ["O", 0.9451, 0.7379, 0.7548], ["Al", 0.3732, 0.8568, 0.5504], ["Al", 0.9914, 0.4082, 0.9382], ["Al", 0.421, 0.554, 0.1133], ["Al", 0.27, 0.3761, 0.6616], ["O", 0.252, 0.3604, 0.2906], ["N", 0.688, 0.8886, 0.1407], ["O", 0.9612, 0.5471, 0.5233], ["Al", 0.7848, 0.001, 0.0784], ["Al", 0.2797, 0.7549, 0.802], ["Al", 0.7773, 0.5509, 0.8449], ["Al", 0.7404, 0.2851, 0.0014], ["O", 0.062, 0.7024, 0.1153], ["O", 0.5013, 0.31, 0.8717], ["Al", 0.5499, 0.6681, 0.9082], ["O", 0.5239, 0.8384, 0.575], ["Al", 0.1626, 0.5989, 0.0512], ["O", 0.9417, 0.9967, 0.0961], ["O", 0.064, 0.2637, 0.9278], ["Al", 0.148, 0.2937, 0.0621], ["Al", 0.1714, 0.0677, 0.2126], ["Nd", 0.131, 0.7894, 0.3122], ["Al", 0.2323, 0.9934, 0.745], ["Al", 0.3067, 0.0676, 0.0086], ["Al", 0.6381, 0.8583, 0.2903], ["Al", 0.2916, 0.5097, 0.2995], ["O", 0.705, 0.1846, 0.8692], ["O", 0.7969, 0.3572, 0.2685], ["O", 0.8904, 0.3258, 0.5455], ["O", 0.627, 0.721, 0.3583], ["Al", 0.6199, 0.0874, 0.4241], ["O", 0.718, 0.4241, 0.9124], ["O", 0.6146, 0.184, 0.3075], ["N", 0.9327, 0.0067, 0.5381], ["O", 0.8154, 0.5059, 0.6975], ["Al", 0.0459, 0.6107, 0.8149], ["O", 0.4314, 0.7032, 0.8011], ["O", 0.4552, 0.0334, 0.025], ["N", 0.5772, 0.5898, 0.5911], ["O", 0.313, 0.2469, 0.5766], ["Al", 0.5331, 0.9221, 0.0927], ["Al", 0.4115, 0.1261, 0.59], ["Al", 0.1118, 0.2975, 0.3097], ["Al", 0.8643, 0.3992, 0.4075], ["O", 0.7401, 0.4798, 0.4497], ["Al", 0.9093, 0.6996, 0.4851], ["O", 0.8673, 0.7852, 0.016], ["O", 0.3357, 0.512, 0.6475], ["O", 0.712, 0.1184, 0.5387], ["O", 0.3121, 0.0976, 0.2702], ["O", 0.6092, 0.3386, 0.0861], ["O", 0.1404, 0.8701, 0.7445], ["Al", 0.783, 0.2329, 0.6089], ["O", 0.0816, 0.9867, 0.3107], ["Al", 0.7517, 0.2118, 0.2489], ["Al", 0.9649, 0.4404, 0.64], ["Al", 0.9391, 0.1377, 0.1564], ["O", 0.5387, 0.5253, 0.8305], ["O", 0.2638, 0.3195, 0.8038], ["O", 0.3332, 0.8987, 0.8338], ["N", 0.7815, 0.7707, 0.5568], ["O", 0.5123, 0.1337, 0.7046], ["O", 0.4921, 0.9171, 0.248], ["Al", 0.5647, 0.4397, 0.9631], ["O", 0.737, 0.9638, 0.9322], ["O", 0.3371, 0.9936, 0.6263], ["O", 0.468, 0.0733, 0.4535], ["N", 0.1256, 0.1247, 0.6843], ["O", 0.8489, 0.5596, 0.1592], ["O", 0.4437, 0.4889, 0.2577], ["Al", 0.7188, 0.8115, 0.9821], ["O", 0.6639, 0.327, 0.6535], ["N", 0.173, 0.6726, 0.9024], ["O", 0.9215, 0.571, 0.9272], ["Al", 0.6234, 0.7241, 0.5191], ["Al", 0.3604, 0.3207, 0.9263], ["O", 0.2791, 0.6031, 0.1617], ["O", 0.9652, 0.6688, 0.3419], ["Al", 0.9775, 0.0625, 0.6801], ["O", 0.0223, 0.4519, 0.7871], ["O", 0.8635, 0.1658, 0.7178], ["N", 0.0042, 0.4155, 0.3213], ["O", 0.0398, 0.7848, 0.5096], ["Nd", 0.6624, 0.5391, 0.2481], ["Al", 0.1535, 0.2047, 0.822], ["Al", 0.7824, 0.9496, 0.5442], ["O", 0.3935, 0.4407, 0.0151], ["Al", 0.9332, 0.4283, 0.1693], ["Al", 0.5968, 0.2457, 0.7741], ["Al", 0.7985, 0.0567, 0.8197], ["Al", 0.052, 0.5472, 0.3949], ["N", 0.0841, 0.2026, 0.1801], ["O", 0.2058, 0.9792, 0.0909], ["N", 0.0899, 0.4509, 0.066], ["Al", 0.6913, 0.4804, 0.5984], ["Al", 0.061, 0.7773, 0.6568], ["O", 0.0958, 0.1907, 0.4254], ["N", 0.783, 0.1596, 0.1034], ["Al", 0.988, 0.0694, 0.4057], ["N", 0.2965, 0.2288, 0.04], ["N", 0.5623, 0.5947, 0.0556], ["O", 0.3156, 0.8755, 0.4097], ["Nd", 0.05, 0.8843, 0.9607], ["O", 0.2268, 0.0797, 0.8754], ["Al", 0.3907, 0.9887, 0.3402], ["Al", 0.4712, 0.582, 0.7045], ["O", 0.8817, 0.1362, 0.3098], ["O", 0.9473, 0.9991, 0.8219], ["Nd", 0.5265, 0.9265, 0.7866], ["Al", 0.1529, 0.2201, 0.5619], ["O", 0.8849, 0.3503, 0.0397], ["O", 0.2986, 0.7457, 0.6248], ["Al", 0.7937, 0.78, 0.7236], ["Al", 0.2368, 0.6134, 0.5719], ["Al", 0.9211, 0.6555, 0.0676], ["O", 0.1255, 0.371, 0.599], ["N", 0.7074, 0.7059, 0.8458], ["O", 0.55, 0.8205, 0.9711], ["O", 0.1182, 0.6296, 0.6718], ["O", 0.7458, 0.94, 0.7072], ["N", 0.2083, 0.5878, 0.4144]]}, "structure_after_r2scan": {"lattice_angstrom": [[11.35, 0.065, -0.027], [0.065, 11.397, 0.02], [-0.027, 0.02, 11.342]], "sites_fractional": [["O", 0.6906, 0.95, 0.4019], ["Nd", 0.434, 0.2707, 0.1964], ["O", 0.9453, 0.739, 0.7538], ["Al", 0.372, 0.8571, 0.5491], ["Al", 0.9906, 0.41, 0.9389], ["Al", 0.4229, 0.5538, 0.1154], ["Al", 0.2704, 0.3766, 0.6614], ["O", 0.2545, 0.3597, 0.2905], ["N", 0.691, 0.8844, 0.1391], ["O", 0.9599, 0.5477, 0.522], ["Al", 0.7866, 0.9987, 0.0784], ["Al", 0.2794, 0.7578, 0.8035], ["Al", 0.777, 0.5503, 0.8446], ["Al", 0.7405, 0.2839, 0.0012], ["O", 0.0638, 0.7051, 0.1189], ["O", 0.5007, 0.311, 0.8707], ["Al", 0.5499, 0.669, 0.9091], ["O", 0.5239, 0.8394, 0.5757], ["Al", 0.1638, 0.6003, 0.0528], ["O", 0.9442, 0.9959, 0.0967], ["O", 0.0631, 0.2649, 0.9287], ["Al", 0.1481, 0.2943, 0.0628], ["Al", 0.1716, 0.0656, 0.2131], ["Nd", 0.1303, 0.7883, 0.3142], ["Al", 0.2325, 0.9943, 0.747], ["Al", 0.3075, 0.066, 0.0095], ["Al", 0.6407, 0.8556, 0.289], ["Al", 0.2941, 0.5091, 0.3013], ["O", 0.7053, 0.1852, 0.8693], ["O", 0.7946, 0.3591, 0.2672], ["O", 0.8901, 0.3257, 0.5459], ["O", 0.6286, 0.7175, 0.3563], ["Al", 0.6189, 0.087, 0.4213], ["O", 0.7179, 0.4239, 0.9127], ["O", 0.6108, 0.1862, 0.3055], ["N", 0.9328, 0.0054, 0.5396], ["O", 0.8139, 0.5047, 0.6968], ["Al", 0.0463, 0.612, 0.8152], ["O", 0.4321, 0.706, 0.8002], ["O", 0.4572, 0.0347, 0.0249], ["N", 0.5755, 0.5906, 0.5902], ["O", 0.3145, 0.247, 0.5764], ["Al", 0.5354, 0.9218, 0.0909], ["Al", 0.4119, 0.1237, 0.5904], ["Al", 0.1134, 0.297, 0.3102], ["Al", 0.8637, 0.3991, 0.4072], ["O", 0.7377, 0.4793, 0.4478], ["Al", 0.9093, 0.7011, 0.4842], ["O", 0.8719, 0.7876, 0.0109], ["O", 0.3362, 0.5119, 0.6476], ["O", 0.7102, 0.1184, 0.5373], ["O", 0.3138, 0.0991, 0.2673], ["O", 0.6086, 0.3382, 0.0876], ["O", 0.1408, 0.8705, 0.7473], ["Al", 0.7827, 0.232, 0.6074], ["O", 0.0831, 0.9852, 0.3128], ["Al", 0.7489, 0.2137, 0.247], ["Al", 0.964, 0.4413, 0.6398], ["Al", 0.9389, 0.1374, 0.1565], ["O", 0.5366, 0.5262, 0.8324], ["O", 0.2627, 0.3192, 0.8041], ["O", 0.3346, 0.9007, 0.8351], ["N", 0.7811, 0.7716, 0.5564], ["O", 0.5126, 0.1288, 0.7071], ["O", 0.4943, 0.9163, 0.2466], ["Al", 0.5642, 0.4395, 0.9639], ["O", 0.7341, 0.9643, 0.9318], ["O", 0.3351, 0.9934, 0.6254], ["O", 0.4675, 0.0711, 0.453], ["N", 0.1257, 0.1247, 0.6847], ["O", 0.8465, 0.5621, 0.1587], ["O", 0.4474, 0.4856, 0.2599], ["Al", 0.7204, 0.8111, 0.9807], ["O", 0.6617, 0.3259, 0.6524], ["N", 0.1732, 0.6745, 0.9041], ["O", 0.9213, 0.5719, 0.9281], ["Al", 0.6235, 0.7238, 0.5183], ["Al", 0.3602, 0.3208, 0.927], ["O", 0.281, 0.6036, 0.1637], ["O", 0.9642, 0.6712, 0.34], ["Al", 0.9778, 0.0614, 0.682], ["O", 0.0219, 0.453, 0.7871], ["O", 0.8627, 0.1645, 0.718], ["N", 0.0037, 0.4153, 0.3211], ["O", 0.0419, 0.784, 0.5081], ["Nd", 0.6622, 0.5366, 0.2483], ["Al", 0.1524, 0.2054, 0.8226], ["Al", 0.7814, 0.9502, 0.544], ["O", 0.394, 0.4393, 0.0184], ["Al", 0.9313, 0.4291, 0.1694], ["Al", 0.5955, 0.244, 0.7736], ["Al", 0.7972, 0.0562, 0.8202], ["Al", 0.0511, 0.5479, 0.3934], ["N", 0.0843, 0.2024, 0.1803], ["O", 0.2064, 0.976, 0.0911], ["N", 0.0899, 0.4528, 0.0671], ["Al", 0.6891, 0.4795, 0.5972], ["Al", 0.062, 0.7793, 0.6567], ["O", 0.0965, 0.1901, 0.4256], ["N", 0.7823, 0.1577, 0.1028], ["Al", 0.9884, 0.0693, 0.4072], ["N", 0.2971, 0.2281, 0.0406], ["N", 0.5631, 0.5949, 0.0569], ["O", 0.3151, 0.8746, 0.4063], ["Nd", 0.0529, 0.8842, 0.9616], ["O", 0.2226, 0.079, 0.8784], ["Al", 0.3913, 0.988, 0.3378], ["Al", 0.4704, 0.5831, 0.7047], ["O", 0.881, 0.1378, 0.3107], ["O", 0.9473, 0.9979, 0.8249], ["Nd", 0.5275, 0.9232, 0.7842], ["Al", 0.1534, 0.2208, 0.5623], ["O", 0.8848, 0.3499, 0.0408], ["O", 0.2972, 0.7468, 0.6236], ["Al", 0.7933, 0.7804, 0.7235], ["Al", 0.2364, 0.6144, 0.5717], ["Al", 0.9224, 0.6578, 0.0691], ["O", 0.1251, 0.3715, 0.5987], ["N", 0.7068, 0.7059, 0.8453], ["O", 0.5501, 0.8215, 0.9686], ["O", 0.1188, 0.6305, 0.6725], ["O", 0.743, 0.9402, 0.7073], ["N", 0.2081, 0.5887, 0.4134]]}, "run_times": ["r²SCAN and HSE06 on the channel's crystal in our DFT code (8 atoms): 40 s on 16 vCPUs (AMD EPYC).", "melt and quench of the insulator on the channel with PET-MAD, 10 runs (247 atoms): 1,049 to 2,420 s each on 16 vCPUs (AMD EPYC).", "r²SCAN relaxation of the stack in our DFT code, 10 runs (247 atoms): 175 to 553 s each on 16 vCPUs (AMD EPYC, Intel Xeon).", "melt, quench and vibrations of the glass with PET-MAD, on its energy's gradient, 6 runs (123 atoms): 3,493 to 4,657 s each on 4 vCPUs (AMD EPYC).", "r²SCAN relaxation of the glass in our DFT code, 6 runs (123 atoms): 98 to 244 s each on 16 vCPUs (AMD EPYC).", "levels of the glass in our DFT code, once with HSE06 and twice with dielectric-dependent PBE0, 6 runs (123 atoms): 162 to 364 s each on 16 vCPUs (AMD EPYC, Intel Xeon)."]}